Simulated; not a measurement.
{"formula": "Ca2Au4Zn3Sn", "space_group": "P-4m2", "property": "Mössbauer parameters", "of": {"nucleus": "197Au"}, "method": {"name": "r²SCAN", "program": "dft", "known_error": "Those of linear gold(I) were 11 to 38% too small, and those of square-planar gold(III) up to 1.9 mm/s off, most of all where the measured one is near zero."}, "notes": ["Spin–orbit coupling is left out, which can move the gradients at and beside Au and Sn. In our tests it moved some heavy elements' by next to nothing, and Bi's in Bi₂Se₃ by over half.", "The line was fitted to shifts from −1.47 to +2.45 mm/s, so one outside that range may be further off."], "caution": "Some of these results are doubtful; see the notes after them.", "values": {"sites": {"Au1": {"isomer_shift_mm_per_s": null, "quadrupole_splitting_mm_per_s": 1.48, "Vzz_1e21_V_per_m2": 14.0, "asymmetry": 0, "Vzz_axis": "along c"}, "Au2": {"isomer_shift_mm_per_s": null, "quadrupole_splitting_mm_per_s": 1.29, "Vzz_1e21_V_per_m2": 12.2, "asymmetry": 0, "Vzz_axis": "along c"}, "Au3": {"isomer_shift_mm_per_s": null, "quadrupole_splitting_mm_per_s": 1.43, "Vzz_1e21_V_per_m2": 12.7, "asymmetry": 0.6, "Vzz_axis": "at right angles to c"}}}, "structure": {"cell": {"a": 4.359, "c": 11.009}, "sites": [["Ca", "2g", 0, 0.5, 0.2425], ["Au", "1a", 0, 0, 0], ["Au", "1b", 0.5, 0.5, 0], ["Au", "2g", 0, 0.5, 0.6492], ["Zn", "1c", 0.5, 0.5, 0.5], ["Zn", "2g", 0, 0.5, 0.8746], ["Sn", "1d", 0, 0, 0.5]], "relaxed_in": "r²SCAN", "starting_structure": "a calculated one from the Alexandria database"}, "ground_state": {"method": "r²SCAN", "program": "dft", "energy_above_hull_meV_per_atom": 49, "magnetic_order": "none"}, "notes_on_the_results": {"notes": ["The parameters are for atoms at rest. Velocities are for the γ ray of 77.3 keV. The splitting has the sign of eQVzz, for the ground level's tabulated quadrupole moment Q of +547 mb (Stone, IAEA, INDC(NDS)-0833, 2021). A site's number counts its element's sites in the structure's order.", "At Au1 the isomer shift comes out as +3.99 mm/s.", "At Au2 the isomer shift comes out as +3.98 mm/s.", "At Au3 the isomer shift comes out as +4.57 mm/s.", "At Au3, a coarser mesh of k-points changes the quadrupole splitting by 0.08 mm/s.", "By Löwdin's projections in the DFT code, Au1's d orbitals hold 9.78 electrons, and dxy + dx²−y² − (dxz + dyz)/2 − dz² is 0.00, with z along the axis of Vzz; Au2's d orbitals hold 9.78 electrons, and dxy + dx²−y² − (dxz + dyz)/2 − dz² is 0.00, with z along the axis of Vzz; Au3's d orbitals hold 9.69 electrons, and dxy + dx²−y² − (dxz + dyz)/2 − dz² is −0.02, with z along the axis of Vzz. These counts move charge from anions to cations, so they compare only between sites with like neighbours, and to about 0.03 electron. A positive imbalance makes Vzz more positive, but uneven p orbitals, which aren't counted, often outweigh it.", "The isomer shift is against a source in Pt, from the density at the nucleus by a straight line that is fitted to the measured shifts of 12 sites. It misses those by nearly a fifth of their range, so the shift isn't given as a value."]}, "run_times": {"this_property": ["r²SCAN single point with electric field gradients (10 atoms, 1,960 k-points): 2.3 min on 4 vCPUs (Intel Xeon).", "r²SCAN single point with electric field gradients on a coarser k-mesh as a check (10 atoms, 968 k-points): 71 s on 4 vCPUs (Intel Xeon).", "r²SCAN single point (10 atoms, 432 k-points): 39 s on 4 vCPUs (AMD EPYC).", "Together these used 17 vCPU-minutes."]}}